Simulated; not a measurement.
{"conductor": "Ta2N (anti-CdI2 type)", "space_group": "P-3m1 (164)", "shape": "a free-standing (10-10) film with both faces ending in Ta that, as cut, lies 0.89 Å above the next layer, of Ta", "atoms_in_the_bare_cut's_repeat": "Ta10N4", "nominal_thickness_nm_at_r²SCAN's_lattice": 1.24, "series": ["The (10-10) films of Ta2N (anti-CdI2 type) with both faces ending in Ta that, as cut, lies 0.89 Å above the next layer, of Ta", "Conductors' bare films of about 1.15 nm in thickness"], "about": "The ballistic conductance counts the channels that are open along the current, with the atoms at rest. It's the most that this perfect periodic structure could pass, with ideal contacts, and isn't a resistivity: a real line conducts far less once it's longer than a mean free path, and roughness can scatter its surface's states most.", "method": "Plane-wave PAW DFT in VASP, in r²SCAN, PBEsol, RPBE and PBEsol+SOC, at 450 eV, with the datasets N and Ta_pv, about 15 Å of vacuum and no dipole correction. The structure is r²SCAN's, and in PBEsol and RPBE it's scaled evenly to that method's own bulk volume, without being relaxed again. PBEsol+SOC adds spin–orbit coupling to PBEsol's converged potential, without further self-consistency. The self-consistent run, which gives the work function, has a Gaussian smearing of 0.06 eV, and k-points that span 60 Å or more. In its fixed potential we took the bands and their slopes at 150 k-points in r²SCAN. Our own script then continued each level linearly across its cell of that mesh, found the chemical potential at 300 K, and averaged the number of open channels over the electrons' energies. The bulk's values are calculated likewise, along the same direction. The nominal thickness is that of a layer that holds the conductor's atoms at the bulk's mean volume for an atom. The excess energy is at 0 K, over as much of the bulk crystal as its atoms make, with the rest as Ta metal. That is a lower bound, as the conductor may form a richer compound before it can stand beside that element. 1 fΩ m² is 10⁻¹⁵ Ω m², and one quantum is 77.5 µS.", "structure_found_by": "It's a flat cut through the crystal. It keeps r²SCAN's bulk lattice along its plane, in the shortest repeat. PBEsol relaxed all its atoms, both as cut and from a shaken start with no symmetry. The shaken one ended no lower, to within 6 meV, so r²SCAN then relaxed the other. Longer repeats and other packings weren't searched, so it needn't be the lowest form, and a real film might reconstruct or break up. r²SCAN's relaxation has 0.1 eV of smearing, and k-points that span 40 Å or more. With those it also tried a start with parallel moments and one with mixed signs. The cell is 0.020 eV lower with moments, so it was relaxed again with them, and the other methods start from those. Each method's final run also started from larger moments, whose state is taken, with no further relaxation, if it's over 3 meV lower. Another magnetic order may be lower still.", "tests": "Our sums gave free electrons' exact conductance within 1% in one, two and three dimensions, but they can miscount at a node or a small gap, usually upwards, unless the mesh there is very fine. Several metals' bulk conductances are within about 1% of those that a second code, our DFT code, gave by another method, and CoSi's and CuAl2's within 3%. A finer mesh moved most tested bulks' by at most about 1%. In seven films, of Cu, Ru, Mo, NiAl, MoP, CoSi and NbAs, a cutoff of 600 eV, 5 Å more vacuum, denser k-points or a finer mesh for the bands moved r²SCAN's conductance by at most 1.1%, its excess energy by 0.4% and its work function by 0.03 eV (0.7%). ", "lab_check": "The conductance hasn't been checked against measurements. The work functions missed our check, on 24 clean faces of ten elements, in films of 1.5 nm or more, against Derry, Kern and Worth's recommended values (as arXiv:1902.07811 quotes them). On average r²SCAN's were 0.28 eV (5.9%) off, PBEsol's 0.20 eV (4.2%) and RPBE's 0.41 eV (8.7%), mostly too low, where our mark was 5%. Their changes between faces were 38 to 43% off, against a mark of 35%, though about 89% had the right sign.", "doubts": ["Some of these results are doubtful; see the notes after them."], "results": {"r²SCAN": {"ballistic_conductance_along": {"[1-210]": {"in_quanta_of_2e2_over_h_per_nm_of_width": 8.61, "per_area_of_the_cross_section_per_fOhm_m2": 0.537, "the_bulk's_per_fOhm_m2": 0.703, "over_the_bulk's": 0.764, "quanta_with_the_chemical_potential_shifted_by_eV": {"-0.2": 7.77, "-0.1": 7.95, "+0.1": 9.24, "+0.2": 9.75}, "percent_in_the_up_spin": 43, "conductivity_over_the_bulk's_if_all_states_had_one_lifetime": 0.42}, "[0001]": {"in_quanta_of_2e2_over_h_per_nm_of_width": 10.0, "per_area_of_the_cross_section_per_fOhm_m2": 0.623, "the_bulk's_per_fOhm_m2": 0.924, "over_the_bulk's": 0.674, "quanta_with_the_chemical_potential_shifted_by_eV": {"-0.2": 8.96, "-0.1": 9.44, "+0.1": 10.6, "+0.2": 11.0}, "percent_in_the_up_spin": 48, "conductivity_over_the_bulk's_if_all_states_had_one_lifetime": 0.363}}, "density_of_states_at_the_chemical_potential_per_eV_and_atom_of_the_conductor": 0.53, "the_bulk's_density_of_states": 0.38, "work_function_eV": 4.23, "excess_energy_eV_per_atom": 0.366, "excess_energy_per_nominal_surface_J_m2": 2.73, "moments_in_the_atoms'_spheres_muB": {"least": 0.0, "most": 0.23, "sum": 0.54}}, "PBEsol": {"lengths_scaled_by": 0.9957, "ballistic_conductance_along": {"[1-210]": {"in_quanta_of_2e2_over_h_per_nm_of_width": 10.4, "per_area_of_the_cross_section_per_fOhm_m2": 0.65, "the_bulk's_per_fOhm_m2": 0.692, "over_the_bulk's": 0.939, "quanta_with_the_chemical_potential_shifted_by_eV": {"-0.2": 9.69, "-0.1": 9.62, "+0.1": 9.6, "+0.2": 9.54}, "conductivity_over_the_bulk's_if_all_states_had_one_lifetime": 0.467}, "[0001]": {"in_quanta_of_2e2_over_h_per_nm_of_width": 11.9, "per_area_of_the_cross_section_per_fOhm_m2": 0.743, "the_bulk's_per_fOhm_m2": 0.911, "over_the_bulk's": 0.815, "quanta_with_the_chemical_potential_shifted_by_eV": {"-0.2": 9.31, "-0.1": 10.3, "+0.1": 11.4, "+0.2": 10.6}, "conductivity_over_the_bulk's_if_all_states_had_one_lifetime": 0.366}}, "density_of_states_at_the_chemical_potential_per_eV_and_atom_of_the_conductor": 0.79, "the_bulk's_density_of_states": 0.377, "work_function_eV": 4.3, "excess_energy_eV_per_atom": 0.387, "excess_energy_per_nominal_surface_J_m2": 2.91, "moments_in_the_atoms'_spheres_muB": "none"}, "RPBE": {"lengths_scaled_by": 1.009, "ballistic_conductance_along": {"[1-210]": {"in_quanta_of_2e2_over_h_per_nm_of_width": 9.49, "per_area_of_the_cross_section_per_fOhm_m2": 0.586, "the_bulk's_per_fOhm_m2": 0.679, "over_the_bulk's": 0.863, "quanta_with_the_chemical_potential_shifted_by_eV": {"-0.2": 9.72, "-0.1": 9.41, "+0.1": 8.91, "+0.2": 8.67}, "conductivity_over_the_bulk's_if_all_states_had_one_lifetime": 0.422}, "[0001]": {"in_quanta_of_2e2_over_h_per_nm_of_width": 11.5, "per_area_of_the_cross_section_per_fOhm_m2": 0.712, "the_bulk's_per_fOhm_m2": 0.893, "over_the_bulk's": 0.797, "quanta_with_the_chemical_potential_shifted_by_eV": {"-0.2": 9.56, "-0.1": 10.3, "+0.1": 10.9, "+0.2": 9.94}, "conductivity_over_the_bulk's_if_all_states_had_one_lifetime": 0.364}}, "density_of_states_at_the_chemical_potential_per_eV_and_atom_of_the_conductor": 0.787, "the_bulk's_density_of_states": 0.4, "work_function_eV": 4.09, "excess_energy_eV_per_atom": 0.335, "excess_energy_per_nominal_surface_J_m2": 2.45, "moments_in_the_atoms'_spheres_muB": "none"}, "PBEsol+SOC": {"lengths_scaled_by": 0.9957, "ballistic_conductance_along": {"[1-210]": {"in_quanta_of_2e2_over_h_per_nm_of_width": 9.75, "per_area_of_the_cross_section_per_fOhm_m2": 0.611, "the_bulk's_per_fOhm_m2": 0.655, "over_the_bulk's": 0.932, "quanta_with_the_chemical_potential_shifted_by_eV": {"-0.2": 9.26, "-0.1": 9.15, "+0.1": 8.85, "+0.2": 8.81}, "conductivity_over_the_bulk's_if_all_states_had_one_lifetime": 0.446}, "[0001]": {"in_quanta_of_2e2_over_h_per_nm_of_width": 11.0, "per_area_of_the_cross_section_per_fOhm_m2": 0.689, "the_bulk's_per_fOhm_m2": 0.859, "over_the_bulk's": 0.803, "quanta_with_the_chemical_potential_shifted_by_eV": {"-0.2": 8.66, "-0.1": 9.41, "+0.1": 10.3, "+0.2": 9.77}, "conductivity_over_the_bulk's_if_all_states_had_one_lifetime": 0.327}}, "density_of_states_at_the_chemical_potential_per_eV_and_atom_of_the_conductor": 0.778, "the_bulk's_density_of_states": 0.367}}, "agreement_on_the_conductance_per_area": {"[1-210]": {"range_across_methods_as_percent_of_their_mean": 19, "it_is": "below the bulk's in every method"}, "[0001]": {"range_across_methods_as_percent_of_their_mean": 17, "it_is": "below the bulk's in every method"}}, "inside_the_film": {"about": "In r²SCAN. The shares of the conductance along [1-210] weigh each state by its projections on the atoms' spheres, which favour d orbitals.", "layers": 14, "spacings_of_the_top_layers_in_the_bulk_and_here_A": [[0.888, 0.791], [0.888, 0.852], [0.888, 0.899]], "percent_of_the_conductance_by_layer_from_the_top": [["Ta", 14.5], ["Ta", 10.2], ["N", 1.1], ["Ta", 7.5], ["Ta", 7.3], ["N", 1.2], ["Ta", 8.1], ["Ta", 8.1], ["N", 1.2], ["Ta", 7.3], ["Ta", 7.5], ["N", 1.1], ["Ta", 10.2], ["Ta", 14.5]]}, "structure_in_r²SCAN": {"repeat_A": [[3.0754, 0.0, 0.0], [0.0, 4.8955, 0.0]], "currents'_directions": {"[1-210]": [1.0, 0.0, 0.0], "[0001]": [0.0, 1.0, 0.0]}, "atoms_A": [["Ta", 1.538, 6.118, 7.591], ["Ta", 0.0, 3.511, 8.382], ["N", 1.538, 4.833, 9.235], ["Ta", 0.0, 6.143, 10.133], ["Ta", 1.538, 3.648, 11.053], ["N", 0.0, 4.893, 11.932], ["Ta", 1.538, 6.164, 12.782], ["Ta", 0.0, 3.627, 13.718], ["N", 1.538, 4.899, 14.568], ["Ta", 0.0, 6.143, 15.447], ["Ta", 1.538, 3.648, 16.367], ["N", 0.0, 4.958, 17.265], ["Ta", 1.538, 6.28, 18.118], ["Ta", 0.0, 3.673, 18.909]], "their_moments_muB": [0.22, 0.03, 0.0, 0.01, 0.0, 0.0, -0.01, -0.01, 0.0, 0.0, 0.01, 0.0, 0.03, 0.22]}, "notes_on_the_results": {"doubts": ["It has moments in r²SCAN, unlike the bulk in these runs. r²SCAN tends to overestimate a metal's moments, so they may be too large or spurious.", "The methods differ by over half on the largest moment, which is part of their spread."]}, "run_times": ["r²SCAN relaxation of a bulk crystal, in VASP, 4 runs (1 to 3 atoms): 11 to 266 s each on 16 vCPUs (AMD EPYC, Intel Xeon).", "r²SCAN bands of a bulk crystal, in VASP (3 atoms): 279 s on 32 vCPUs (Intel Xeon).", "PBEsol relaxation of a bulk crystal, in VASP, 4 runs (1 to 3 atoms): 5 to 103 s each on 16 vCPUs (AMD EPYC, Intel Xeon).", "PBEsol bands of a bulk crystal, in VASP (3 atoms): 78 s on 32 vCPUs (AMD EPYC).", "RPBE relaxation of a bulk crystal, in VASP, 4 runs (1 to 3 atoms): 8 to 81 s each on 16 vCPUs (AMD EPYC).", "RPBE bands of a bulk crystal, in VASP (3 atoms): 139 s on 32 vCPUs (AMD EPYC).", "PBEsol bands with spin–orbit coupling of a bulk crystal, in VASP (3 atoms): 361 s on 32 vCPUs (Intel Xeon).", "PBEsol relaxation of a film, in VASP, 2 runs (14 atoms): 487 to 753 s each on 16 vCPUs (AMD EPYC).", "r²SCAN relaxation of a film, in VASP, 2 runs (14 atoms): 1,953 to 2,710 s each on 16 vCPUs (AMD EPYC, Intel Xeon).", "r²SCAN single point of a film, in VASP, 3 runs (14 atoms): 1,235 to 2,310 s each on 16 vCPUs (AMD EPYC).", "r²SCAN bands of a film, in VASP (14 atoms): 5,077 s on 16 vCPUs (AMD EPYC).", "r²SCAN single point of a bulk crystal, in VASP, 2 runs (1 to 3 atoms): 65 to 637 s each on 16 vCPUs (AMD EPYC, Intel Xeon).", "PBEsol bands of a film, in VASP (14 atoms): 2,362 s on 16 vCPUs (AMD EPYC).", "PBEsol single point of a film, in VASP (14 atoms): 945 s on 16 vCPUs (AMD EPYC).", "PBEsol single point of a bulk crystal, in VASP, 2 runs (1 to 3 atoms): 13 to 134 s each on 16 vCPUs (AMD EPYC).", "RPBE bands of a film, in VASP (14 atoms): 1,644 s on 16 vCPUs (AMD EPYC).", "RPBE single point of a film, in VASP (14 atoms): 1,090 s on 16 vCPUs (AMD EPYC).", "RPBE single point of a bulk crystal, in VASP, 2 runs (1 to 3 atoms): 8 to 131 s each on 16 vCPUs (AMD EPYC).", "PBEsol bands with spin–orbit coupling of a film, in VASP (14 atoms): 3,374 s on 16 vCPUs (AMD EPYC)."]}